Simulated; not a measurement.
{"formula": "Ca2RuSn2", "space_group": "C2/m", "property": "Mössbauer parameters", "of": {"nucleus": "99Ru"}, "method": {"name": "r²SCAN", "program": "dft", "known_error": "In our tests its isomer shifts missed 11 measured ones by 0.06 mm/s on average, of a range of 1.9."}, "notes": ["The parameters are for atoms at rest. Velocities are for the γ ray of 89.4 keV. The coupling is eQVzz, for the excited level's tabulated quadrupole moment Q of +231 mb (Stone, IAEA, INDC(NDS)-0833, 2021).", "The isomer shift is against Ru metal, from the density at the nucleus by a straight line that is fitted to the measured shifts of 11 sites. Four of those are complex ions, which we calculated in salts of our own choice. We haven't compared this nucleus's calculated couplings with measured ones.", "Spin–orbit coupling is left out, which can move the gradients at and beside Sn. In our tests it moved some heavy elements' by next to nothing, and Bi's in Bi₂Se₃ by over half."], "structure": {"cell": {"a": 11.32, "b": 4.662, "c": 11.181, "beta": 119.45}, "sites": [["Ca", "4i", 0, 0, 0.1668], ["Ca", "4i", 0.1857, 0, 0.605], ["Ru", "4i", 0.277, 0, 0.1237], ["Sn", "4i", 0.3414, 0, 0.9277], ["Sn", "4i", 0.4965, 0, 0.6312]], "relaxed_in": "r²SCAN", "starting_structure": "a calculated one from the Open Quantum Materials Database"}, "values": {"sites": {"Ru": {"isomer_shift_mm_per_s": -0.54, "quadrupole_coupling_mm_per_s": -0.35, "Vzz_1e21_V_per_m2": -4.56, "asymmetry": 0.09, "Vzz_axis": "at 65° to its shortest bond (to Sn)"}}}, "ground_state": {"method": "r²SCAN", "program": "dft", "energy_above_hull_meV_per_atom": 83, "magnetic_order": "none"}, "notes_on_the_results": {"notes": ["By Löwdin's projections, Ru's d orbitals hold 7.63 electrons, and dxy + dx²−y² − (dxz + dyz)/2 − dz² is −0.17, with z along the axis of Vzz. These counts move charge from anions to cations, so they compare only between sites with like neighbours, and to about 0.03 electron. A positive imbalance makes Vzz more positive, but uneven p orbitals, which aren't counted, often outweigh it."]}, "run_times": {"this_property": ["r²SCAN single point with electric field gradients, 2 runs (10 atoms): 25 s (882 k-points) and 31 s (1,620 k-points) on 16 vCPUs (AMD EPYC).", "r²SCAN single point (10 atoms, 450 k-points): 22 s on 16 vCPUs (AMD EPYC).", "Together these used 21 vCPU-minutes."]}}